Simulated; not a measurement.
{"formula": "CaMgZn", "space_group": "Pbcm", "property": "relaxed structure and formation energy", "method": {"name": "r²SCAN", "program": "dft", "known_error": "On alloys and other crystals with few anions or none in our tests, it missed measured formation enthalpies by 0.05 eV per atom and volumes by 1.5% on average. Its competing phases and elements may have used any of our builds. Put on one zero, their energies agreed within 0.13 meV per atom in nine of ten, but about one magnetic run in fifty ended in another state."}, "notes": ["A learned potential took the relaxation's first steps, and DFT finished it. No distortion of lower symmetry was looked for, except any that an order of spins or orbitals brings, so the crystal may be unstable against one.", "The hull is built from a list of measured and predicted phases of these elements, in the same method. Most of those were relaxed by a learned potential and then loosely by DFT, which in a few left the potential's cell as it was.", "The states at the Fermi level are averaged over about 0.1 eV.", "The formation energy is relative to fcc Ca, hcp Mg and hcp Zn."], "values": {"formation_energy_eV_per_atom": -0.199, "energy_above_hull_meV_per_atom": 25, "cohesive_energy_eV_per_atom": 1.95, "band_gap_eV": 0.0, "states_at_fermi_level_per_eV_per_atom": 0.47, "unenhanced_sommerfeld_coefficient_mJ_per_K2_per_mol_of_atoms": 1.1, "density_g_per_cm3": 2.92, "volume_Å3_per_atom": 24.58, "magnetic_order": "none", "dimensions_of_bonding": 3, "is_polar": false, "nearest_neighbours_Å": {"Mg–Zn": 2.85, "Ca–Zn": 3.17}, "neighbours": {"Ca": "5 Zn (1 at 3.17, 1 at 3.22 and 3 at 3.23 Å), 6 Mg (2 at 3.47, 2 at 3.53 and 2 at 3.63 Å) and 4 Ca (2 at 3.84 and 2 at 3.88 Å)", "Mg": "4 Zn at 2.85 Å, 2 Mg at 2.97 Å and 6 Ca (2 at 3.47, 2 at 3.53 and 2 at 3.63 Å)", "Zn": "4 Mg at 2.85 Å and 5 Ca (1 at 3.17, 1 at 3.22 and 3 at 3.23 Å)"}, "shortest_distances_of_other_pairs_Å": {"Zn–Zn": 3.56}, "lowest_mixture_of_other_formulas": [{"formula": "CaMg2", "space_group": "P6_3/mmc", "share_of_atoms": 0.5, "formation_energy_eV_per_atom": -0.131, "structure_is_from": "the Materials Project"}, {"formula": "CaZn2", "space_group": "Imma", "share_of_atoms": 0.5, "formation_energy_eV_per_atom": -0.318, "structure_is_from": "the Materials Project"}], "energy_above_that_mixture_meV_per_atom": 25}, "structure": {"cell": {"a": 5.947, "b": 8.35, "c": 5.941}, "sites": [["Ca", "4d", 0.148, 0.1006, 0.25], ["Mg", "4c", 0.6319, 0.25, 0], ["Zn", "4d", 0.346, 0.4589, 0.25]], "relaxed_in": "r²SCAN", "before_relaxation": {"source": "a calculated one from the Alexandria database", "space_group": "Pbcm", "cell": {"a": 5.922, "b": 8.392, "c": 6.013}, "sites": [["Ca", "4d", 0.1487, 0.1005, 0.25], ["Mg", "4c", 0.6402, 0.25, 0], ["Zn", "4d", 0.3443, 0.4555, 0.25]]}}, "notes_on_the_results": {"notes": ["Another structure of this formula, one from Alexandria in space group Pnma, lies 8 meV per atom below the crystal. That structure has a formation energy of −0.207 eV per atom and 24.5 Å³ per atom, and is listed with 12 atoms in its primitive cell. On its own mesh of k-points, that structure's gap is zero in r²SCAN.", "No lower state came from starting with parallel or opposed spins."]}, "run_times": {"relaxation_and_ground_state": ["The learned potential PET-MAD, first guess at the structure, which DFT may not use (12 atoms): 15 s on 4 vCPUs (AMD EPYC).", "r²SCAN single point, 8 runs (12 atoms): from 15 s (120 k-points, light settings) to 63 s (120 k-points, spin-polarised, light settings) on 4 vCPUs (Intel Xeon), summing to 4.9 min.", "r²SCAN single point, 4 runs: from 12 s (12 atoms, 294 k-points) to 24 s (24 atoms, 60 k-points, spin-polarised, light settings) on 16 vCPUs (Intel Xeon), summing to 68 s.", "r²SCAN relaxation, 2 runs (12 atoms): 11 s (144 k-points, 5 steps) and 20 s (294 k-points, 3 steps) on 16 vCPUs (Intel Xeon).", "r²SCAN single point with band energies (12 atoms, 150 k-points, bands at 160 k-points): 13 s on 16 vCPUs (Intel Xeon).", "Together these used 50 vCPU-minutes."]}}